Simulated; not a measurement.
{"formula": "Ti5Si3", "space_group": "I4/mcm", "property": "electron–phonon coupling and superconductivity", "method": {"name": "An attempt at harmonic phonons and their coupling to the electrons by linear response in r²SCAN, without spin–orbit coupling, and then at the isotropic Eliashberg equations, with an assumed μ* of 0.13, the conventional value (arXiv:cond-mat/9604124), which we take at the phonons' root mean square energy", "program": "dft", "known_error": "In our tests on 39 superconductors it gave 0.3 to 5.5 times the measured transition temperature, and typically 1.3 times, on 20 its λ was typically 1.5 times the value inferred from experiment, and a few metals that hardly superconduct, or don't, got transitions of up to 12 K."}, "notes": ["Spin fluctuations are left out, and if they are strong here they would lower the transition, or remove it."], "caution": "Some of these results are doubtful; see the notes after them.", "values": {"electron_phonon_coupling_lambda": null, "superconducting_temperature_K": null}, "structure": {"cell": {"a": 6.545, "c": 11.481}, "sites": [["Ti", "4c", 0, 0, 0], ["Ti", "16l", 0.1666, 0.6666, 0.1505], ["Si", "4a", 0, 0, 0.25], ["Si", "8h", 0.3706, 0.8706, 0]], "relaxed_in": "r²SCAN", "starting_structure": "a calculated one from the Alexandria database"}, "ground_state": {"method": "r²SCAN", "program": "dft", "energy_above_hull_meV_per_atom": 47, "magnetic_order": "antiferromagnetic"}, "notes_on_the_results": {"notes": ["No value is given. The ground state has moments, which a run in PBEsol didn't keep, and this calculation is of the crystal without them.", "The run's numbers follow all the same. They may be far off.", "The DFT code relaxed the crystal again in r²SCAN, where its volume is 0.4% smaller. Linear response gave its harmonic phonons and their coupling to the electrons, on a mesh that stands for a supercell 11 Å wide. The electrons' smearing of 0.4 eV, with which the phonons were calculated, can hide a weak charge-density wave. For the sums over the Fermi surface, the phonons and their coupling were interpolated onto a much denser mesh.", "Coupling: λ = 0.51, with 1.16 states per eV per atom at r²SCAN's Fermi level. The density of states is averaged over much less than 0.1 eV, and a mean over that range differs from it. The phonons that couple have a logarithmic mean of 22.8 meV and a root mean square of 27.0 meV, so λ⟨ω²⟩ = 374 meV². That product goes inversely as the mass of the atoms that move, so it weighs light atoms most, and compares the strength of scattering only between crystals of like masses. The highest phonon is 55.2 meV.", "Phonons under 23.5 meV give half of λ. By wavevector, the 47% of the zone that couples most strongly gives half. The three lowest of the 48 branches give 21%. By the atoms that move, Ti gives 0.38 and Si gives 0.13.", "Transition: the isotropic Eliashberg equations give 1.9 K with an assumed repulsion of μ* = 0.13 at the phonons' root mean square energy, 3.3 K with 0.10 and 1.0 K with 0.16. McMillan's formula gives 2.2 K, and Allen and Dynes's 2.2 K.", "The anisotropic equations, which let the gap vary over the Fermi surface as it can in a clean crystal, and follow the density of states away from the Fermi level, give 2.1 K. At a quarter of that temperature, the middle 90% of the states at the Fermi level have gaps of 0.22 to 0.38 meV, a spread of 53% of their mean.", "The coupling makes the electrons 1 + λ = 1.51 times as heavy, and with that their heat capacity over the temperature is γ = 33.01 mJ/(mol K²) per formula unit. The bands alone give a plasma energy of E = 2.4 eV and a Fermi speed of v = 0.17 × 10⁶ m/s, in the mean over directions. Without defects, the London penetration depth is then ħc√(1 + λ)/E = 100 nm. Mitrović's fit gives a superconducting gap of Δ = 0.295 meV for the isotropic transition, and so a coherence length of ħv/(πΔ(1 + λ)) = 81.1 nm.", "With an eighth of the points on the mesh for the Fermi surface, λ comes out 4% lower, and the transition 0.3 K lower. The full mesh's density of states is within 3% of the converged one. The phonons' own mesh wasn't refined. The phonons were calculated directly at none of the wavevectors that would double the primitive cell, so an instability there could be missed.", "The remaining notes are on the crystal's structure and ground state.", "The crystal lies 47 meV per atom above another structure of this formula, a measured one (COD 1541130) in space group P6_3/mcm.", "DFT often gives a metal weak moments that the real one lacks, so this one's may not be real."]}, "run_times": {"this_property": ["r²SCAN single point, 2 runs (16 atoms): 10 s (36 k-points) and 28 s (432 k-points) on 4 vCPUs (Intel Xeon).", "r²SCAN relaxation (16 atoms, 144 k-points, 6 steps): 7 s on 16 vCPUs (AMD EPYC).", "r²SCAN DFPT electron–phonon coupling with its ground state, Boltzmann resistivity and Eliashberg equations (16 atoms, 243 k-points, 9-point q-mesh, 4,608-point fine k- and q-mesh): 11 h on 60 vCPUs (Intel Xeon).", "Together these used 683 vCPU-hours."]}}